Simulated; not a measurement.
{"formula": "Ag2GaBS4", "space_group": "I-4", "property": "point defect", "of": {"defect": "S vacancy"}, "method": {"name": "r²SCAN supercell at one k-point, searched from several starting structures in PBEsol, corrected for its size, and set against HSE06's band edges", "program": "VASP 6.6.1, with our DFT code for the band edges and the permittivity, and pydefect 0.10.1 for the correction", "known_error": "Seven anion vacancies' levels were 0.6 eV from measured ones on average; formation energies were 0.5 eV off for Schottky and Frenkel pairs, nearly all in halides, and a like calculation of neutral oxygen vacancies was 0.8 eV off."}, "notes": ["Charges from +2 to −4 were calculated, in a supercell of 48 atoms whose images lie 10.1 Å apart. There, at one mean-value k-point, away from Γ, VASP relaxed 20 defect structures with PBEsol, and then, with r²SCAN, the best at each charge that the defect held. A relaxation stops, often at its first step in the second functional, once it is predicted to gain under 4 meV more in the first or 8 meV in the second, and that gain is counted. One that runs out of steps may have up to 50 meV left. The size correction (after Kumagai and Oba) uses a static permittivity of 9.0 to 9.5 by axis.", "Only the nearest neighbours are listed, so longer bonds may be left out.", "The remaining notes are on the crystal's structure and ground state.", "r²SCAN puts Cu's and Ag's filled d levels too high, so such a compound's gap is typically 0.6 to 1.1 eV too narrow, and can close."], "caution": "Some of these results are doubtful; see the notes after them.", "values": {"stable_charges": null, "transition_levels": null, "formation_energy_with_fermi_level_at_valence_band_top_eV": null, "formation_energy_with_fermi_level_in_mid_gap_eV": null}, "structure": {"cell": {"a": 5.611, "c": 9.543}, "sites": [["Ag", "2a", 0, 0, 0], ["Ag", "2c", 0, 0.5, 0.25], ["Ga", "2b", 0, 0, 0.5], ["B", "2d", 0, 0.5, 0.75], ["S", "8g", 0.1853, 0.2802, 0.637]], "relaxed_in": "r²SCAN", "starting_structure": "a calculated one from the Alexandria database"}, "ground_state": {"method": "r²SCAN", "program": "our DFT code", "energy_above_hull_meV_per_atom": 20, "magnetic_order": "none"}, "notes_on_the_results": {"notes": ["The band edges are HSE06's, by our DFT code, 2.8 eV apart. Aligned by the mean electrostatic potential, HSE06's valence-band top lies 0.51 eV below r²SCAN's, and its conduction-band bottom 0.21 eV above r²SCAN's, whose gap is 2.09 eV with the supercell's settings. Unless it is said below, a deep level stays put while those edges move, so its depth changes by that edge's shift.", "The defect's levels aren't settled, since at a charge of −4 the whole cell rearranged. Started from the same rearrangement, the perfect supercell gains nothing that matters in PBEsol, so the rearrangement is the defect's own, and reaches too far for this cell.", "The study goes on without counting those runs of the defect, so none of the numbers below is settled. As the Fermi level rises through the gap, the defect's charge goes from +2 to 0, then −1, then −2. (+2/0) lies 0.62 eV above the valence-band top and 2.20 eV below the conduction-band bottom. It takes more than one electron at once (negative U), and there the charge +1 lies 0.92 eV higher. (0/−1) lies 2.33 eV above the valence-band top and 0.49 eV below the conduction-band bottom. (−1/−2) lies 2.61 eV above the valence-band top and 0.21 eV below the conduction-band bottom.", "At a charge of +2, its nearest B (at first 1.94 Å away) moves about 0.6 Å outwards, and its nearest Ga (at first 2.29 Å away) moves about 0.8 Å outwards. At a charge of 0, its nearest B (at first 1.94 Å away) moves about 0.6 Å outwards, and its nearest Ga (at first 2.29 Å away) moves about 0.35 Å inwards. At a charge of −1, with one unpaired electron and 56% of the atoms' spin on one B, one Ag and one Ga, one Ag atom nearby moves 1.8 Å towards the site, and then has 1 B at 2.34 Å, 1 Ga at 2.59 Å and 2 Ag at 2.70 to 2.97 Å. At a charge of −2, one Ag atom nearby moves 1.9 Å towards the site, and then has 1 B at 2.18 Å, 1 Ga at 2.54 Å and 2 Ag at 2.70 to 3.14 Å.", "Formation energy, not settled: 1.55 eV with the Fermi level in mid-gap (0.31 eV at the valence-band top and 0.85 eV at the conduction-band bottom), under the conditions of growth that favour the defect most, with a chemical potential, counted from the element at 0 K, of −0.47 eV for S, in equilibrium with elemental Ag, solid AgBS₂ (structure by analogy) and solid B₂S₃ from our own calculations. Under the conditions that favour it least, it costs 0.29 eV more. These energies put the crystal 20 meV per atom above its competing phases of other formulas, which is within the functional's error, so it is taken as level with them, which narrows the chemical potentials' range or fixes them.", "At a charge of −1 the defect can capture a hole from the valence-band top, which frees 2.33 eV. Its luminescence isn't settled, since its levels aren't, so these numbers are only for information. The atoms then move, by 13.9 amu^½ Å in mass-weighted distance, and give 0.66 eV to phonons, so the emission peaks at 1.67 eV. Of that relaxation, 0.07 eV is the correction for the cell's size, mostly for the ions' polarisation beyond it. The motion and its forces are only those within the cell. By the forces that set off that motion, the phonons' mean energy is 27 meV, and so the Huang–Rhys factor is 24. That makes the band 0.31 eV wide at half its height in the cold, and 0.45 eV at 300 K. The two states' parabolas cross 1.1 eV up, which is the classical barrier to capture without light. Any error in HSE06's gap passes into these energies.", "At a charge of −4 at least one starting structure didn't settle, or rearranged the whole cell, and is left out. That near the conduction-band bottom, and at so high a charge, (−1/−2) may not lie in the gap at all, given the error of the correction for the cell's size.", "These further numbers aren't settled. Another state at a charge of −4 isn't counted, since the whole cell rearranged. If it is counted, then by r²SCAN's own states, at +2, +1, 0, −1, −2, −3 and −4, (−2/−4) lies 0.06 eV below the conduction-band bottom."]}, "run_times": {"this_property": ["Our DFT code, r²SCAN single point (8 atoms, 4×4×4 k-mesh): 8 s on 4 vCPUs (AMD EPYC).", "Our DFT code, HSE06 single point with band energies (8 atoms, 4×4×4 k-mesh, bands at 1 k-point): 25 s on 16 vCPUs (AMD EPYC).", "Our DFT code, r²SCAN single point with band energies (8 atoms, 5×5×5 k-mesh, bands at 4 k-points): 7 s on 4 vCPUs (AMD EPYC).", "Our DFT code, r²SCAN DFPT Γ-point phonons, permittivity and Born charges with their ground state (8 atoms, 5×5×5 k-mesh, further k-points of its own for the field's response): 21 s on 16 vCPUs (AMD EPYC).", "pydefect, finite-size charge corrections, 24 runs: 2 to 3 s each on 4 vCPUs (AMD EPYC), summing to 68 s.", "Its runs, timed or not, include those on the perfect crystal, and any on an element, but not those behind its hull of competing phases."]}}